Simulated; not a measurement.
{"formula": "CrIrO4", "space_group": "I4_1md", "property": "Mössbauer parameters", "of": {"nucleus": "193Ir"}, "method": {"name": "r²SCAN", "program": "dft", "known_error": "These runs use the DFT code's usual PAW data, as the ground state did."}, "notes": ["The hyperfine field rests on the calculated magnetic order, leaves out its orbital and dipolar parts, which can be as large, and isn't given as a value. It has hardly been tested at this nucleus, and may be several times off.", "Spin–orbit coupling is left out, which can move the gradients at and beside Ir. In our tests it moved some heavy elements' by next to nothing, and Bi's in Bi₂Se₃ by over half.", "The gradients are those of the magnetic state, whose order, uneven filling of the orbitals or slight distortion can give a site a gradient or an asymmetry that the structure's symmetry forbids.", "The gradient at Ir depends on how its open d shell is filled, which spin–orbit coupling, left out here, can change. In our tests on four salts of Fe with nearly degenerate d orbitals, the splittings were mostly 1.6 to 3 times too large.", "A range runs over a site's atoms, which the magnetic state makes differ.", "The remaining notes are on the crystal's structure and ground state.", "A non-collinear magnetic order, of which none was calculated, may be lower.", "The magnetic orders were compared without spin–orbit coupling, which is strong on Ir, and can change which is lowest.", "r²SCAN+U can choose the wrong magnetic order, or give one to a crystal that really has none."], "caution": "The crystal's structure or ground state is in some doubt; see the notes after the results.", "structure": {"cell": {"a": 6.331, "c": 6.099}, "sites": [["Cr", "4a", 0, 0, 0], ["Ir", "4a", 0, 0, 0.4921], ["O", "8b", 0, 0.1956, 0.2426], ["O", "8b", 0, 0.1952, 0.7468]], "relaxed_in": "r²SCAN+U (U = 1 eV on Cr)", "starting_structure": "a calculated one from the Alexandria database"}, "values": {"sites": {"Ir": {"isomer_shift_mm_per_s": {"from": -0.48, "to": -0.45}, "quadrupole_splitting_mm_per_s": {"from": -3.36, "to": -3.19}, "Vzz_1e21_V_per_m2": {"from": -21.7, "to": -19.9}, "asymmetry": {"from": 0.17, "to": 0.49}, "Vzz_axis": "along c", "contact_hyperfine_field_T": null}}}, "ground_state": {"method": "r²SCAN+U", "program": "dft", "energy_above_hull_meV_per_atom": 0, "magnetic_order": "antiferromagnetic"}, "notes_on_the_results": {"notes": ["The parameters are for atoms at rest. Velocities are for the γ ray of 73 keV. They are calculated without the U, on the structure and in the magnetic order that r²SCAN+U gave. The splitting has the sign of eQVzz, for the ground level's tabulated quadrupole moment Q of +751 mb (Stone, IAEA, INDC(NDS)-0833, 2021).", "At Ir the calculation gives a contact hyperfine field of size 9.0 to 28.5 T.", "By Löwdin's projections in the DFT code, Ir's d orbitals hold 6.91 electrons, and dxy + dx²−y² − (dxz + dyz)/2 − dz² is −0.16, with z along the axis of Vzz. These counts move charge from anions to cations, so they compare only between sites with like neighbours, and to about 0.03 electron. A positive imbalance makes Vzz more positive, but uneven p orbitals, which aren't counted, often outweigh it.", "The isomer shift is against Ir metal, from the density at the nucleus by a straight line that is fitted to the measured shifts of 7 sites. So few sites make the known error itself unsure, and five of them are complex ions, which we calculated in salts of our own choice.", "The remaining notes are on the crystal's structure and ground state.", "The electrons with a U may settle in several states, and this is the lowest that a search found in this cell.", "The crystal comes out as a metal with its U, which suits insulators: a U favours moments, and an order of charges or orbitals that would open a gap can be missed.", "Spin–orbit coupling takes the ground state's density of states at the Fermi level from 0.33 to 0.41 per eV per atom."]}, "run_times": {"this_property": ["r²SCAN single point with electric field gradients (24 atoms, 768 k-points, spin-polarised): 3.9 min on 16 vCPUs (Intel Xeon).", "r²SCAN single point with electric field gradients on a coarser k-mesh as a check (24 atoms, 360 k-points, spin-polarised): 2.3 min on 16 vCPUs (Intel Xeon).", "r²SCAN single point, 3 runs (24 atoms, spin-polarised): from 30 s (48 k-points) to 2.5 min (360 k-points) on 16 vCPUs (AMD EPYC), summing to 4.9 min.", "Together these used 3.0 vCPU-hours."]}}